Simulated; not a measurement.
{"formula": "SrAuSi3", "space_group": "I4mm", "property": "sound speeds, the Debye temperature, and rough estimates of the thermal conductivity", "method": {"name": "Christoffel's equation for sound, starting from the crystal as relaxed in revPBE+D3", "program": "dft", "run_in": "revPBE+D3", "by_quantity": ["Debye temperature, longitudinal speed of sound, transverse speed of sound: revPBE+D3, from the elastic constants"], "in_general": "The elastic constants, from strained cells in the ground state's own method, give the speeds and the Debye temperature. Cahill's model gives the conductivity of a glass, and Slack's formula a rough one for the crystal, with no scattering calculated and the anharmonicity guessed from Poisson's ratio. In our test on 51 measured crystals, with r²SCAN's elastic constants, Slack's was typically off by a factor of 2.6, either way. The ground state's own program gives the stresses. Our own scripts fit the elastic constants to them, and apply the published formulas."}, "values": {"longitudinal_sound_speed_of_a_polycrystal_in_km/s": 4.88, "shear_sound_speed_of_a_polycrystal_in_km/s": 2.66, "Debye_mean_of_the_sound_speeds_in_km/s": 2.95, "highest_sound_speed_in_any_direction_in_km/s": 5.14, "lowest_sound_speed_in_any_direction_in_km/s": 2.25, "acoustic_impedance_of_a_polycrystal_in_MRayl": 32.2, "Debye_temperature_from_the_elastic_constants_in_K": 332, "least_lattice_thermal_conductivity_at_300_K_by_Cahill's_model_in_W/(m_K)": 0.74, "lattice_thermal_conductivity_at_300_K_by_Slack's_formula_in_W/(m_K)": null}, "structure": {"cell": {"a": 4.345, "c": 9.851}, "sites": [["Sr", "2a", 0, 0, 0], ["Au", "2a", 0, 0, 0.3693], ["Si", "2a", 0, 0, 0.6199], ["Si", "4b", 0, 0.5, 0.2419]], "relaxed_in": "revPBE+D3", "starting_structure": "a calculated one from the Materials Project"}, "notes_on_the_results": {"notes": ["Sound, from the elastic constants by the DFT code's revPBE+D3: in a polycrystal 4.88 km/s lengthwise and 2.66 in shear, from a bulk modulus of 94.9 GPa, a shear modulus of 46.7 GPa and a density of 6.59 g/cm³. Its acoustic impedance is 32.2 MRayl.", "The three waves' speeds in km/s are 4.59, 3.11 and 2.51 along a; 4.82, 3.11 and 3.11 along c. Over all directions they range from 2.25 to 5.14.", "Debye temperature: 332 K, from a mean speed of 2.95 km/s, which is over the single crystal's directions and weights the slowest waves most.", "Cahill's model gives 0.74 W/(m K) at 300 K for the conductivity that its lattice would have as a glass, which is roughly the least that it could have.", "In revPBE+D3 it is a metal, whose electrons carry and scatter heat, so Slack's estimate is left out."]}, "run_times": {"this_calculation": ["revPBE+D3 relaxation in a fixed cell for the elastic constants, 4 runs (5 atoms, 16×16×16 k-mesh): from 26 s (5 steps) to 92 s (6 steps) on 16 vCPUs, summing to 4.1 min."]}}